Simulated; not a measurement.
{"formula": "HfFe8Al3", "space_group": "P3m1", "property": "altermagnetism and spin splitting", "method": {"name": "r²SCAN", "program": "dft", "known_error": "Its classing of a given order agreed with a second analysis for all 137 antiferromagnets in our tests, so it is as sure as the calculated order and structure."}, "notes": ["In the calculated order, spins are parallel out to 2.39 Å, and opposed in all of the Fe2–Fe4 pairs at 2.40 Å and in none of the Fe1–Fe3 pairs at 2.44 Å. An element's sites are numbered as they come in the structure. The real crystal's pattern can be another.", "The values leave out spin–orbit coupling.", "The remaining notes are on the crystal's structure and ground state.", "r²SCAN puts the magnetic metals Cr, Fe and Co too low in energy beside many of their compounds, so one that has been made can seem unstable, most of all where that element is among its competing phases.", "r²SCAN can give a metal moments that are too large, or that the real one lacks, and can choose the wrong order."], "structure": {"cell": {"a": 4.846, "c": 7.76}, "sites": [["Hf", "1a", 0, 0, 0], ["Fe", "1b", "1/3", "2/3", 0.0662], ["Fe", "1b", "1/3", "2/3", 0.5629], ["Fe", "3d", 0.1641, 0.8359, 0.3212], ["Fe", "3d", 0.5043, 0.4957, 0.8115], ["Al", "1a", 0, 0, 0.6219], ["Al", "1c", "2/3", "1/3", 0.1384], ["Al", "1c", "2/3", "1/3", 0.5027]], "relaxed_in": "r²SCAN", "starting_structure": "a calculated one from the Alexandria database"}, "values": {"is_altermagnet": false, "largest_spin_moment_within_a_sphere_μB": 2.48}, "ground_state": {"method": "r²SCAN", "program": "dft", "energy_above_hull_meV_per_atom": 116, "magnetic_order": "antiferromagnetic"}, "notes_on_the_results": {"notes": ["It isn't an altermagnet, since a translation takes one spin's atoms to the other's, which makes the two spins' bands the same at every k-point. None of the orders that were searched is one."]}}